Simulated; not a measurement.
{"material": "amorphous SiO₂/largely crystalline HfO₂ with an oxide layer of 50% Pr and 50% W", "family": "dipole layers between amorphous silica and largely crystalline hafnia", "design": {"dopant": "Pr", "codopant": "W", "share": 50}, "added_cations_1e14_per_cm2": {"Pr": 3.63, "W": 3.63}, "method": "Learned potentials made this structure. NEP89 quenched the two films, and PET-MAD relaxed them, and then, with every mass set to 25 u, melted the middle of the stack at 5000 K, held it at 3200 K for 4.5 ps, cooled it to 1400 K in 9 ps and then to 100 K, and relaxed it. r²SCAN in our DFT code at 500 eV (PAW, Γ point, dipole correction) then relaxed it for up to 12 steps, towards 0.12 eV/Å. Atoms tagged 0 stayed where the potentials put them, and those tagged 2 moved as one body. The undoped stacks' and crystalline oxides' values were calculated beforehand in our DFT code, with the same PAW files. A threshold shift is the vacuum step of a blank, which is the same stack with a layer of HfO₂, less this stack's. The learned potential is poor for open 4f shells, so it melted La in place of Pr, and only the DFT relaxation tells the two apart. There Pr is trivalent, with its 4f electrons held in the core, so their levels are left out of the gap.", "check_against_measurements": "This method missed its check: for six elements, differences between mean shifts were 0.32 V off, where 0.25 was allowed and predicting no change gives 0.44. That supports a large change's direction, and not its size. The other quantities are unchecked. No measured shift was compared for Pr. No measured shift was compared for W.", "limits": "There is no silicon channel, gate metal or fixed charge, and the layer was put at the interface by hand. The potentials have no explicit long-range electrostatics. PET-MAD's energies favour large dipoles more than r²SCAN's do, so it probably exaggerates differences between layers. The slab's free faces can set its gap. The melt's height is fixed by an assumed volume for each oxide, which the added thickness mostly repeats.", "note": "This is one small glass. Its step scatters from glass to glass by 0.6 to 1.2 V, depending on the layer, so only the mean of many is a prediction. A state's shares are as our DFT code divides it among the atoms, and another division would give other shares.", "caution": "Some of these results are doubtful; see the notes after them.", "zero_of_the_shifts": "The blank only adds HfO₂ to HfO₂, which should shift nothing, yet its vacuum step lies 0.26 ± 0.05 V from that of the stack with no layer, for an unknown cause. So the zero of these shifts is unsure by about that much, and those from the blank were mostly more negative than the measured ones.", "threshold_shift_of_all_cells_V": {"mean": -0.408, "standard_error": 0.081, "cells": 127, "mean_from_the_stack_with_no_layer": -0.145}, "r2SCAN": {"vacuum_step_hafnia_less_silica_eV": -1.446, "slab_gap_eV": 3.128, "highest_filled_state_shares": {"O": 0.95, "Si": 0.0, "Hf": 0.05, "W": 0.0, "Pr": 0.0}, "lowest_empty_state_shares": {"O": 0.4, "Si": 0.01, "Hf": 0.03, "W": 0.53, "Pr": 0.03}, "threshold_shift_V": -0.054, "largest_force_left_eV_per_angstrom": 0.057, "dopants": {"Pr": {"effective_coordination_number": 5.47, "oxygen_bond_angstrom": 2.417, "share_of_its_oxygens_on_Si": 0.39, "share_of_its_oxygens_on_Hf": 0.52}, "W": {"effective_coordination_number": 4.22, "oxygen_bond_angstrom": 1.817, "share_of_its_oxygens_on_Si": 0.11, "share_of_its_oxygens_on_Hf": 0.61}}, "Si_O_Si_bridges": 41, "oxygens_on_one_Si": 14, "O_O_bonds": 0}, "structure_from_the_learned_potentials": {"cell_angstrom": [10.5, 10.5, 30.0], "elements": "O Si O O O O Si O O O Si O O O Si O O Si O Si O Si O O O Si O Si Si O Si Si O O O O Si O O O O O Si O O O O O Si Si Si Si O O O O O O O O Si O O Si Si Si O O Si O Si O O Hf O Hf Hf Hf Hf O Hf O Hf Hf O O Hf O Hf O Hf O Hf O O Hf O O O Hf O Hf O O O O O O O O O O Hf O O O O O O O O O O O Hf Hf Hf O Hf O O Hf O O O O Hf O Hf O Hf O O O W Pr O Pr O Pr O O Pr O O W O W O O O O O O W O O O O O", "tags": "01010000100110100100010101110100001000111101111011010101101111101001001111221122122112121211222211111221222112212122211112221221111212111222212111111111111111111111111111", "positions_angstrom": [[2.121, 7.28, 5.145], [6.565, 8.712, 9.827], [10.264, 1.556, 7.88], [4.796, 7.349, 12.429], [2.691, 8.242, 7.634], [8.355, 8.876, 6.699], [4.831, 10.38, 6.028], [0.05, 10.174, 5.919], [1.989, 1.834, 15.054], [6.27, 8.581, 8.267], [0.687, 0.964, 6.656], [5.425, 9.74, 13.489], [1.532, 2.627, 9.736], [10.127, 7.461, 5.516], [0.969, 6.321, 11.007], [0.096, 8.623, 7.932], [5.405, 4.219, 6.294], [6.268, 5.701, 9.828], [1.073, 3.748, 7.484], [0.381, 2.865, 8.639], [3.674, 9.359, 5.45], [8.966, 4.625, 10.333], [3.021, 3.514, 5.622], [7.923, 9.582, 9.826], [0.8, 4.905, 5.161], [3.25, 8.406, 17.948], [8.053, 9.293, 12.392], [5.291, 5.816, 12.625], [0.868, 6.426, 5.728], [3.396, 0.904, 9.872], [1.425, 3.586, 5.909], [3.498, 0.993, 8.251], [4.831, 1.484, 5.554], [4.603, 10.494, 7.621], [6.502, 5.74, 13.683], [6.742, 6.724, 6.537], [9.913, 8.779, 6.469], [4.023, 2.496, 7.853], [3.183, 9.423, 12.379], [3.075, 2.803, 11.893], [9.195, 0.949, 11.204], [10.35, 9.156, 10.973], [6.857, 8.356, 6.781], [5.56, 5.125, 11.16], [1.946, 5.046, 11.29], [8.509, 4.13, 11.801], [7.646, 4.942, 9.481], [1.055, 6.288, 7.347], [2.691, 4.284, 12.506], [8.875, 9.792, 11.102], [1.317, 7.613, 8.237], [10.401, 1.148, 12.247], [0.813, 2.128, 5.506], [0.982, 7.149, 12.386], [2.126, 0.716, 7.399], [5.394, 9.333, 10.773], [1.402, 0.862, 11.633], [6.137, 9.443, 5.785], [9.989, 5.857, 10.546], [1.565, 7.22, 9.783], [4.762, 8.954, 12.231], [10.357, 2.628, 12.939], [3.987, 4.977, 13.134], [5.452, 5.758, 6.908], [8.813, 3.378, 13.181], [3.242, 7.932, 6.116], [4.287, 6.706, 6.301], [6.752, 7.177, 10.282], [4.372, 2.923, 6.31], [5.309, 5.519, 8.514], [2.422, 1.825, 10.781], [10.352, 0.012, 13.369], [2.425, 9.376, 19.037], [7.672, 5.398, 19.009], [2.49, 3.332, 22.834], [4.24, 4.746, 23.32], [4.294, 5.545, 19.555], [9.561, 3.134, 20.766], [4.24, 9.993, 23.334], [5.994, 5.858, 23.04], [7.988, 0.403, 19.396], [9.489, 3.328, 22.838], [0.74, 4.744, 23.32], [2.598, 8.263, 20.887], [4.167, 0.77, 17.343], [2.49, 0.606, 23.038], [9.546, 8.38, 20.757], [4.239, 8.619, 24.805], [0.754, 0.379, 19.427], [7.736, 3.371, 24.793], [4.098, 0.426, 19.506], [7.996, 7.093, 17.465], [9.491, 2.077, 24.422], [2.489, 8.58, 22.85], [4.236, 3.374, 24.791], [0.741, 9.992, 23.334], [5.956, 1.267, 19.115], [7.759, 4.462, 21.066], [5.196, 3.341, 16.777], [1.188, 9.096, 12.462], [5.924, 6.635, 18.717], [7.742, 4.744, 23.323], [0.74, 6.178, 24.851], [9.614, 9.6, 19.15], [4.24, 0.935, 24.85], [5.987, 3.334, 22.836], [5.988, 8.581, 22.85], [0.725, 4.414, 21.125], [9.448, 4.192, 18.988], [0.741, 0.934, 24.852], [0.743, 3.372, 24.791], [0.513, 7.294, 16.93], [2.49, 7.325, 24.429], [4.28, 4.369, 21.224], [7.746, 6.178, 24.854], [9.49, 0.601, 23.042], [5.992, 0.606, 23.04], [3.984, 6.932, 20.873], [8.754, 6.787, 19.929], [5.95, 4.219, 19.244], [0.786, 9.759, 21.158], [9.491, 5.856, 23.036], [9.488, 8.577, 22.849], [4.24, 6.179, 24.849], [6.032, 2.964, 20.794], [7.739, 9.991, 23.336], [5.99, 2.082, 24.421], [0.854, 7.302, 20.488], [2.446, 3.046, 20.729], [4.252, 1.932, 20.878], [9.362, 4.375, 14.359], [2.491, 2.082, 24.419], [3.982, 9.796, 21.137], [2.489, 5.858, 23.035], [6.025, 7.981, 15.909], [2.432, 1.518, 19.213], [9.181, 2.993, 17.238], [7.74, 0.933, 24.855], [9.492, 7.324, 24.429], [0.74, 8.619, 24.805], [5.992, 7.327, 24.431], [7.916, 9.736, 21.036], [7.735, 8.618, 24.807], [2.863, 8.754, 16.459], [0.739, 3.054, 14.972], [0.796, 5.752, 18.845], [7.835, 1.929, 20.761], [8.062, 6.185, 15.164], [1.689, 4.184, 13.809], [7.746, 0.035, 14.194], [2.663, 4.364, 19.198], [3.016, 6.878, 18.397], [3.67, 10.362, 14.946], [7.993, 4.579, 17.013], [1.457, 8.975, 14.515], [0.483, 8.848, 16.07], [7.795, 2.241, 13.569], [6.473, 8.083, 17.592], [9.662, 1.666, 18.872], [5.807, 0.995, 15.403], [0.613, 3.905, 16.569], [4.773, 8.894, 18.337], [7.183, 9.701, 17.88], [9.679, 3.505, 9.452], [5.716, 1.744, 17.04], [9.306, 8.77, 15.428], [9.807, 1.994, 15.526], [0.668, 1.878, 20.893], [7.602, 1.761, 17.326], [0.641, 10.27, 17.121]]}, "structure_after_r2SCAN": {"cell_angstrom": [10.5, 10.5, 30.0], "elements": "O Si O O O O Si O O O Si O O O Si O O Si O Si O Si O O O Si O Si Si O Si Si O O O O Si O O O O O Si O O O O O Si Si Si Si O O O O O O O O Si O O Si Si Si O O Si O Si O O Hf O Hf Hf Hf Hf O Hf O Hf Hf O O Hf O Hf O Hf O Hf O O Hf O O O Hf O Hf O O O O O O O O O O Hf O O O O O O O O O O O Hf Hf Hf O Hf O O Hf O O O O Hf O Hf O Hf O O O W Pr O Pr O Pr O O Pr O O W O W O O O O O O W O O O O O", "tags": "01010000100110100100010101110100001000111101111011010101101111101001001111221122122112121211222211111221222112212122211112221221111212111222212111111111111111111111111111", "positions_angstrom": [[2.121, 7.28, 5.145], [6.571, 8.685, 9.827], [10.264, 1.556, 7.88], [4.8, 7.297, 12.412], [2.691, 8.242, 7.634], [8.355, 8.876, 6.699], [4.831, 10.38, 6.028], [0.05, 10.174, 5.919], [2.037, 1.728, 14.986], [6.27, 8.581, 8.267], [0.687, 0.964, 6.656], [5.471, 9.643, 13.516], [1.514, 2.589, 9.742], [10.127, 7.461, 5.516], [0.968, 6.296, 11.004], [0.096, 8.623, 7.932], [5.405, 4.219, 6.294], [6.257, 5.677, 9.832], [1.073, 3.748, 7.484], [0.381, 2.865, 8.639], [3.674, 9.359, 5.45], [8.961, 4.608, 10.35], [3.021, 3.514, 5.622], [7.947, 9.527, 9.802], [0.8, 4.905, 5.161], [3.302, 8.211, 17.883], [8.076, 9.207, 12.349], [5.283, 5.762, 12.615], [0.868, 6.426, 5.728], [3.402, 0.887, 9.869], [1.425, 3.586, 5.909], [3.498, 0.993, 8.251], [4.831, 1.484, 5.554], [4.603, 10.494, 7.621], [6.505, 5.646, 13.644], [6.742, 6.724, 6.537], [9.913, 8.779, 6.469], [4.023, 2.496, 7.853], [3.22, 9.394, 12.422], [3.066, 2.772, 11.885], [9.217, 0.885, 11.172], [10.382, 9.105, 10.964], [6.857, 8.356, 6.781], [5.532, 5.083, 11.142], [1.934, 5.012, 11.277], [8.517, 4.057, 11.798], [7.641, 4.924, 9.502], [1.055, 6.288, 7.347], [2.681, 4.251, 12.493], [8.899, 9.73, 11.075], [1.317, 7.613, 8.237], [10.408, 1.079, 12.226], [0.813, 2.128, 5.506], [1.016, 7.117, 12.388], [2.126, 0.716, 7.399], [5.41, 9.31, 10.786], [1.418, 0.802, 11.626], [6.137, 9.443, 5.785], [9.969, 5.851, 10.59], [1.561, 7.196, 9.779], [4.793, 8.902, 12.244], [10.376, 2.556, 12.915], [3.967, 4.946, 13.134], [5.452, 5.758, 6.908], [8.824, 3.281, 13.164], [3.242, 7.932, 6.116], [4.287, 6.706, 6.301], [6.74, 7.15, 10.284], [4.372, 2.923, 6.31], [5.309, 5.519, 8.514], [2.417, 1.792, 10.777], [10.345, -0.049, 13.356], [2.484, 9.169, 18.988], [7.725, 5.226, 18.989], [2.547, 3.119, 22.79], [4.298, 4.533, 23.276], [4.347, 5.348, 19.486], [9.622, 2.959, 20.718], [4.297, 9.78, 23.289], [6.052, 5.645, 22.995], [8.046, 0.224, 19.38], [9.546, 3.115, 22.794], [0.797, 4.53, 23.276], [2.64, 8.072, 20.844], [4.201, 0.624, 17.315], [2.547, 0.393, 22.993], [9.612, 8.189, 20.712], [4.296, 8.406, 24.761], [0.802, 0.198, 19.385], [7.794, 3.157, 24.748], [4.152, 0.225, 19.471], [8.063, 6.93, 17.456], [9.548, 1.864, 24.378], [2.547, 8.367, 22.806], [4.294, 3.161, 24.746], [0.798, 9.778, 23.289], [6.001, 1.087, 19.082], [7.818, 4.272, 21.025], [5.205, 3.189, 16.746], [1.216, 9.058, 12.46], [5.988, 6.467, 18.703], [7.799, 4.531, 23.279], [0.797, 5.965, 24.806], [9.665, 9.424, 19.121], [4.298, 0.722, 24.806], [6.045, 3.12, 22.792], [6.045, 8.368, 22.806], [0.786, 4.225, 21.079], [9.52, 4.038, 18.943], [0.798, 0.72, 24.808], [0.8, 3.159, 24.746], [0.552, 7.173, 16.922], [2.548, 7.112, 24.385], [4.336, 4.171, 21.168], [7.803, 5.964, 24.809], [9.547, 0.388, 22.998], [6.05, 0.393, 22.995], [3.996, 6.719, 20.802], [8.782, 6.614, 19.923], [6.013, 4.026, 19.199], [0.848, 9.566, 21.122], [9.549, 5.643, 22.991], [9.546, 8.364, 22.804], [4.298, 5.966, 24.805], [6.077, 2.768, 20.751], [7.796, 9.778, 23.291], [6.048, 1.868, 24.376], [0.906, 7.13, 20.379], [2.502, 2.85, 20.683], [4.304, 1.727, 20.848], [9.368, 4.266, 14.354], [2.548, 1.869, 24.375], [4.043, 9.584, 21.09], [2.546, 5.645, 22.99], [6.102, 7.791, 15.885], [2.485, 1.32, 19.192], [9.225, 2.835, 17.213], [7.798, 0.719, 24.811], [9.549, 7.111, 24.385], [0.798, 8.406, 24.761], [6.049, 7.114, 24.387], [7.979, 9.55, 21.006], [7.793, 8.405, 24.762], [2.901, 8.624, 16.414], [0.773, 2.946, 14.943], [0.883, 5.554, 18.761], [7.887, 1.75, 20.727], [8.057, 6.033, 15.175], [1.68, 4.121, 13.798], [7.789, -0.075, 14.175], [2.718, 4.16, 19.143], [3.09, 6.662, 18.276], [3.691, 10.262, 14.958], [8.038, 4.416, 16.991], [1.451, 8.904, 14.506], [0.495, 8.73, 16.064], [7.83, 2.122, 13.538], [6.533, 7.916, 17.573], [9.71, 1.503, 18.838], [5.863, 0.861, 15.387], [0.67, 3.784, 16.55], [4.822, 8.703, 18.285], [7.234, 9.538, 17.856], [9.692, 3.524, 9.444], [5.754, 1.599, 17.021], [9.311, 8.677, 15.427], [9.849, 1.875, 15.491], [0.713, 1.687, 20.857], [7.637, 1.629, 17.305], [0.68, 10.149, 17.117]]}, "notes_on_the_results": {"known_limit": "Where our DFT code holds a lanthanide's 4f shell in the core, it uses pslibrary's PAW files with an added f projector. That projector was set by agreement with VASP, so a repeat in VASP isn't wholly independent. "}, "run_times": ["melt and quench of 2 cells with the learned potential PET-MAD, 64 runs (170 atoms): 2,576 to 5,684 s each on 4 vCPUs (AMD EPYC, Intel Xeon).", "r²SCAN relaxation in our DFT code, 128 runs (170 atoms): 158 to 1,750 s each on 16 vCPUs (AMD EPYC, Intel Xeon).", "HSE06 single point in our DFT code, 4 runs (170 atoms): 580 to 999 s each on 16 vCPUs (AMD EPYC, Intel Xeon)."]}